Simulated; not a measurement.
{"formula": "La4Ir2Sn", "space_group": "Cmcm", "property": "electric field gradients and quadrupole couplings", "method": {"name": "r²SCAN", "program": "dft", "known_error": "These runs use's own PAW data, which differ from the ground state's."}, "notes": ["The gradients are for atoms at rest. Vzz is the tensor's principal value of largest size. A coupling is the size of eQVzz/h, for the isotope's tabulated quadrupole moment Q (Stone, IAEA, INDC(NDS)-0833, 2021). A site's number counts its element's sites in the structure's order.", "Spin–orbit coupling is left out, which can move the gradients at and beside Ir and Sn. In our tests it moved some heavy elements' by next to nothing, and Bi's in Bi₂Se₃ by over half.", "At La1, La2, La3 and Sn, a coarser mesh of k-points may change the gradient by up to a quarter, or by 0.04 × 10²¹ V/m² where it is small."], "caution": "Some of these results are doubtful; see the notes after them.", "values": {"sites": {"La1": {"Vzz_1e21_V_per_m2": 4.44, "asymmetry": 0.53, "isotope": "139La", "quadrupole_coupling_size_MHz": 22.1, "highest_NQR_line_MHz": 4.6}, "La2": {"Vzz_1e21_V_per_m2": 4.25, "asymmetry": 0.97, "isotope": "139La", "quadrupole_coupling_size_MHz": 21.2, "highest_NQR_line_MHz": 4.08}, "La3": {"Vzz_1e21_V_per_m2": 15.9, "asymmetry": 0.05, "isotope": "139La", "quadrupole_coupling_size_MHz": 79.1, "highest_NQR_line_MHz": 16.9}, "Ir": {"Vzz_1e21_V_per_m2": 22.8, "asymmetry": 0.11, "Vzz_axis": "towards a neighbouring La", "isotope": "191Ir", "quadrupole_coupling_size_MHz": 449, "highest_NQR_line_MHz": 225}, "Sn": {"Vzz_1e21_V_per_m2": -11.4, "asymmetry": 0.42}}}, "structure": {"cell": {"a": 4.427, "b": 13.763, "c": 14.048}, "sites": [["La", "4a", 0, 0, 0], ["La", "4c", 0, 0.4419, 0.25], ["La", "8f", 0, 0.2721, 0.6084], ["Ir", "8f", 0, 0.3707, 0.0627], ["Sn", "4c", 0, 0.1139, 0.25]], "relaxed_in": "r²SCAN", "starting_structure": "a calculated one from the Alexandria database"}, "ground_state": {"method": "r²SCAN", "program": "dft", "energy_above_hull_meV_per_atom": 43, "magnetic_order": "none"}, "notes_on_the_results": {"notes": ["Among the atoms of Ir, Vzz lies along 2 different directions.", "By Löwdin's projections in the DFT code, Ir's d orbitals hold 8.17 electrons, and dxy + dx²−y² − (dxz + dyz)/2 − dz² is +0.10, with z along the axis of Vzz. These counts move charge from anions to cations, so they compare only between sites with like neighbours, and to about 0.03 electron. A positive imbalance makes Vzz more positive, but uneven p orbitals, which aren't counted, often outweigh it.", "The gradient at Ir is less sure than the known error says.", "Where the asymmetry is near 1, Vzz's sign and axis say little."]}, "run_times": {"this_property": ["r²SCAN single point with electric field gradients (14 atoms, 450 k-points): 3.4 min on 4 vCPUs (Intel Xeon).", "r²SCAN single point with electric field gradients on a coarser k-mesh as a check (14 atoms, 216 k-points): 69 s on 4 vCPUs (Intel Xeon).", "r²SCAN single point (14 atoms, 216 k-points): 32 s on 16 vCPUs (AMD EPYC).", "Together these used 27 vCPU-minutes."]}}